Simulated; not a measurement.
{"formula": "Ag4Au7Al", "space_group": "P-3m1", "property": "Mössbauer parameters", "of": {"nucleus": "197Au"}, "method": {"name": "r²SCAN", "program": "dft", "known_error": "Those of linear gold(I) were 11 to 38% too small, and those of square-planar gold(III) up to 1.9 mm/s off, most of all where the measured one is near zero."}, "notes": ["Spin–orbit coupling is left out, which can move the gradients at and beside Au. In our tests it moved some heavy elements' by next to nothing, and Bi's in Bi₂Se₃ by over half."], "caution": "Some of these results are doubtful; see the notes after them.", "values": {"sites": {"Au1": {"isomer_shift_mm_per_s": null, "quadrupole_splitting_mm_per_s": 0.68, "Vzz_1e21_V_per_m2": 6.38, "asymmetry": 0, "Vzz_axis": "along c"}, "Au2": {"isomer_shift_mm_per_s": null, "quadrupole_splitting_mm_per_s": 0.33}, "Au3": {"isomer_shift_mm_per_s": null, "quadrupole_splitting_mm_per_s": -0.13}, "Au4": {"isomer_shift_mm_per_s": null, "quadrupole_splitting_mm_per_s": 0.36, "Vzz_1e21_V_per_m2": 3.35, "asymmetry": 0, "Vzz_axis": "along c"}}}, "structure": {"cell": {"a": 2.938, "c": 27.701}, "sites": [["Ag", "2d", "1/3", "2/3", 0.0848], ["Ag", "2d", "1/3", "2/3", 0.3399], ["Au", "1a", 0, 0, 0], ["Au", "2c", 0, 0, 0.2554], ["Au", "2d", "1/3", "2/3", 0.5739], ["Au", "2d", "1/3", "2/3", 0.8312], ["Al", "1b", 0, 0, 0.5]], "relaxed_in": "r²SCAN", "starting_structure": "a calculated one from the Alexandria database"}, "ground_state": {"method": "r²SCAN", "program": "dft", "energy_above_hull_meV_per_atom": 53, "magnetic_order": "none"}, "notes_on_the_results": {"notes": ["The parameters are for atoms at rest. Velocities are for the γ ray of 77.3 keV. The splitting has the sign of eQVzz, for the ground level's tabulated quadrupole moment Q of +547 mb (Stone, IAEA, INDC(NDS)-0833, 2021). A site's number counts its element's sites in the structure's order.", "At Au1 the isomer shift comes out as +0.08 mm/s.", "At Au2 the isomer shift comes out as −0.33 mm/s.", "At Au2, a coarser mesh of k-points changes the quadrupole splitting by 0.10 mm/s.", "So its gradient, in 10²¹ V/m², isn't given as a value: Vzz = +3.15 along c and η = 0.", "At Au3 the isomer shift comes out as +1.43 mm/s.", "At Au3, a coarser mesh of k-points changes the quadrupole splitting by 0.07 mm/s.", "So its gradient, in 10²¹ V/m², isn't given as a value: Vzz = −1.26 along c and η = 0.", "At Au4 the isomer shift comes out as −0.35 mm/s.", "By Löwdin's projections in the DFT code, Au1's d orbitals hold 9.79 electrons, and dxy + dx²−y² − (dxz + dyz)/2 − dz² is 0.00, with z along the axis of Vzz; Au2's d orbitals hold 9.79 electrons, and dxy + dx²−y² − (dxz + dyz)/2 − dz² is 0.00, with z along the axis of Vzz; Au4's d orbitals hold 9.79 electrons, and dxy + dx²−y² − (dxz + dyz)/2 − dz² is 0.00, with z along the axis of Vzz. These counts move charge from anions to cations, so they compare only between sites with like neighbours, and to about 0.03 electron. A positive imbalance makes Vzz more positive, but uneven p orbitals, which aren't counted, often outweigh it.", "The isomer shift is against a source in Pt, from the density at the nucleus by a straight line that is fitted to the measured shifts of 12 sites. It misses those by nearly a fifth of their range, so the shift isn't given as a value."]}, "run_times": {"this_property": ["r²SCAN single point with electric field gradients (12 atoms, 1,089 k-points): 1.9 min on 4 vCPUs (Intel Xeon).", "r²SCAN single point with electric field gradients on a coarser k-mesh as a check (12 atoms, 576 k-points): 66 s on 4 vCPUs (Intel Xeon).", "r²SCAN single point (12 atoms, 576 k-points): 76 s on 4 vCPUs (Intel Xeon).", "Together these used 17 vCPU-minutes."]}}